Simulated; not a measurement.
{"what": "Modifying a surface, as before an etch: added O, on Ge(111), with one H on each top Ge atom", "coverage": "1 O atom in the cell, which is 0.8 per nm², or 1/9 for each (1×1) cell of the unreconstructed face", "series": "The coverage changes, through 1, 2, 3, 9, 18 and 27 in the cell.", "method": "Plane-wave PAW DFT in our DFT code, with a smooth cutoff centred on 570 eV, a Γ-centred 3×3 mesh, a dipole correction, and Gaussian smearing of 0.02 eV, extrapolated to zero. Slabs and gases were relaxed in r²SCAN+rVV10. RPBE, rev-vdW-DF2 and HSE06 are single points on the r²SCAN+rVV10 structures and lattice, and of those only rev-vdW-DF2 has dispersion. The cell keeps the untreated lattice, so a modified layer can be strained. Energies have no zero-point, thermal or spin–orbit terms, and none is a barrier. Each slab's energy had a search for lower electronic states, spin-polarised ones included (a lighter one in HSE06). Each gas is the lowest of a few shapes, in each functional's own lowest spin, which needn't be the measured ground state.", "starting_surface": "Ge₅₄H₁₈, over 124.7 Å². The slab was cut from the bulk crystal, with 3 bilayers and an H-capped back. The lowest bilayer and its H are held.", "search": "Basin hopping with short anneals, on the learned potentials PET-MAD-XS and PET-MAD-S (1.6), which have no spin, tried 4,239 structures, with the added atoms on the surface, in its bonds and beneath it. The surface's own atoms could move, but none was added or lost. A structure didn't count if a molecule had come off, if two like added atoms had bonded, if one lay among the held atoms, or if it stood over 6 Å above the starting top. DFT calculated 2 of them and relaxed 2, with PET-MAD-S choosing the optimiser's steps. The lowest in this cell needn't be the real surface's form, nor one that it can reach.", "known_errors": "This kind's check against measurements passed for structures, and missed for energies and levels. In r²SCAN+rVV10, 25 bond lengths of adatoms on metals, Si and Ge were off by a mean 1.3% (0.03 Å), and the commonest site was right in all 30 layers, though for I on Ni(100) the lowest structure was a rebuilt one, and not the measured overlayer. It overbound H, O, Cl and I on metals by a mean 12% of the bond to the free atom (0.41 eV in 14 cases, against a mark of 8%), and by 28% in the four with a halogen. On those 14, rev-vdW-DF2 erred by 12% and RPBE by 5%. They take the lowest calculated coverage, which can be below the measured one. In r²SCAN+rVV10, eight changes of a work function, ionisation energy or electron affinity were off by a mean 38% (0.51 eV, against a mark of 25%), and 11 of 12 measured signs were right. The largest error was 87% (2.6 eV), for O on diamond, where the search found a rebuilt layer that the real surface needn't have. No binding energy was checked on a semiconductor. Against nine measured enthalpies of reactions among main-group gases, the bare electronic energies were off by a mean 2% (0.16 eV) in r²SCAN+rVV10, 8% in RPBE, 5% in rev-vdW-DF2 and 2% in HSE06. Against four of tungsten's fluorides, which also lack spin–orbit coupling, r²SCAN+rVV10 overbound by a mean 7% (0.9 eV). Removal energies haven't been checked against measurements, and aren't etch rates. They can jump by several eV between coverages, with how well the hole heals. Of about 1,600 whose remaining atoms another calculation also reached, a fifth were over 10% lower with the rest in its lowest known form. RPBE's removal energies can be far below the others'. In one test each on Si, TiN and HfO₂, relaxing the slabs in RPBE at its own volume raised them by 1, 5 and 19% (up to 0.65 eV), which closed under a fifth of that difference. A second search, twice as hard and from another seed, ended over 0.05 eV a cell above or below the first in 3 of 78 plain overlayers, and in 33 of 76 rebuilt layers. Those 33 differed by a median 3% of the mean reaction energy (0.04 eV), and four by over 10%. On the same structures and one k-point, VASP differed from our DFT code by a mean 0.7% in both 173 reaction energies (0.01 eV) and 100 removal energies (0.03 eV).", "lowest_structure_in_r²SCAN+rVV10": "The added atoms lie on the surface, and break none of its back bonds.", "reaction_energies_eV (negative is downhill)": [{"reaction": "1/2 O₂(g) → O(surface)", "mean_from_the_starting_surface": {"r²SCAN+rVV10": -2.52, "RPBE": -2.27, "rev-vdW-DF2": -2.49, "HSE06": -2.45}, "methods_on_its_sign": "they agree"}, {"reaction": "O(g) → O(surface)", "mean_from_the_starting_surface": {"r²SCAN+rVV10": -5.36, "RPBE": -5.16, "rev-vdW-DF2": -5.57, "HSE06": -5.16}, "methods_on_its_sign": "they agree"}, {"reaction": "H₂O(g) → O(surface) + H₂(g)", "mean_from_the_starting_surface": {"r²SCAN+rVV10": -0.04, "RPBE": 0.1, "rev-vdW-DF2": -0.06, "HSE06": 0.17}, "methods_on_its_sign": "they disagree, though the two with dispersion agree"}], "taking_off_an_atom": {"about": "The energy to take one atom of the surface into the gas, alone or with ligands from within 5 Å. PET-MAD-S ranked up to 12 unlike atoms that have enough within that reach, mostly with only their own and the nearest others, and DFT relaxed what the easiest of those left behind. That had no further search, so each value is an upper bound on its reaction's energy in this cell. A lone atom was taken from a modified site. Bonds and moves are net changes, since a like atom can drop into the hole. Only these products were tried.", "from_this_surface": [{"leaves_as": "Ge(g)", "its_unpaired_electrons_in_r²SCAN+rVV10": 2, "energy_eV": {"r²SCAN+rVV10": 6.0, "RPBE": 5.02, "rev-vdW-DF2": 5.41, "HSE06": 5.85}, "methods_on_the_sign": "they agree", "bonds_cut": {"Ge–Ge": 3, "Ge–O": 1}, "net_bonds_gained_by_the_rest": {"Ge–O": 1}, "atoms_tried": 1, "largest_move_of_the_rest_Å": 2.11, "with_the_rest_in_its_lowest_known_form": {"about": "Another calculation reached a lower structure of the remaining atoms, by taking GeO off the surface with added O (2 in the cell). Getting there from this one may take several hops, which weren't calculated.", "energy_eV": {"r²SCAN+rVV10": 5.77, "RPBE": 4.54, "rev-vdW-DF2": 5.05, "HSE06": 5.62}, "doubts": ["Some of these results are doubtful; see the notes after them."], "notes_on_the_results": {"doubts": ["It has little or no gap in r²SCAN+rVV10, and the mesh was chosen for a slab with one."]}}}, {"leaves_as": "GeO(g)", "its_unpaired_electrons_in_r²SCAN+rVV10": 0, "energy_eV": {"r²SCAN+rVV10": 4.24, "RPBE": 2.86, "rev-vdW-DF2": 3.31, "HSE06": 4.22}, "methods_on_the_sign": "they agree", "bonds_cut": {"Ge–Ge": 3, "O–H": 1}, "net_bonds_gained_by_the_rest": {"Ge–H": 1}, "its_ligands": "It had 1 of its 1 ligand already.", "atoms_tried": 4, "largest_move_of_the_rest_Å": 2.6, "doubts": ["Some of these results are doubtful; see the notes after them."], "notes_on_the_results": {"doubts": ["It has little or no gap in r²SCAN+rVV10, and the mesh was chosen for a slab with one."]}}], "from_the_starting_surface": [{"leaves_as": "GeH(g)", "its_unpaired_electrons_in_r²SCAN+rVV10": 1, "energy_eV": {"r²SCAN+rVV10": 5.63, "RPBE": 4.2, "rev-vdW-DF2": 4.74, "HSE06": 5.51}, "methods_on_the_sign": "they agree", "bonds_cut": {"Ge–Ge": 3}, "its_ligands": "It had 1 of its 1 ligand already.", "atoms_tried": 2, "largest_move_of_the_rest_Å": 0.19, "doubts": ["Some of these results are doubtful; see the notes after them."], "notes_on_the_results": {"doubts": ["It has little or no gap in r²SCAN+rVV10, and the mesh was chosen for a slab with one."]}}]}, "the_modified_layer": {"about": "All in r²SCAN+rVV10, as means over each group. For the surface's own atoms, two numbers are the values before and after the modification. Bonds are judged by distance. A back bond joins two of the starting surface's atoms, other than H and terminal groups, and counts as broken once it's 25% longer or another atom has gone into it. ICOHP (more negative for a stronger covalent bond, and not a bond energy) and the bond order ICOBI come from our DFT code's own, still provisional projection, and compare only between bonds of the same elements. Bader's charges are left out where their basins are in doubt. Löwdin's depend on the projection, and show only trends.", "added_atoms": [{"atoms": "1 O, bonded to 1 Ge and 1 H", "height_over_those_Å": 0.68, "Bader_charge_e": -1.19, "Löwdin_charge_e": -0.72, "O–Ge": {"length_Å": 1.804, "ICOHP_eV": -6.93, "ICOBI": 0.8}, "O–H": {"length_Å": 0.963, "ICOHP_eV": -9.11, "ICOBI": 0.82}}], "lowest_and_highest_added_atom_over_the_starting_top_Å": [0.23, 0.23], "mean_distance_to_the_nearest_like_added_atom_Å": {"O": 12.0}, "the_surface's_atoms": [{"atoms": "1 Ge, bonded to 1 O of the added atoms", "rise_Å": -0.03, "Bader_charge_e": [0.31, 0.65], "change_of_Löwdin_charge_e": 0.42, "back_bonds_an_atom": {"before": 3.0, "kept": 3.0}, "kept_back_bonds": {"to": "Ge", "length_Å": [2.438, 2.442], "ICOHP_eV": [-5.29, -5.32], "ICOBI": [0.904, 0.861]}}], "broken_back_bonds_in_the_cell": 0}, "levels_eV": {"about": "The edges are the highest filled and lowest empty levels on the mesh, from the vacuum over the top face. The whole slab's are often states of its untreated back, so the upper half's take only levels with a third or more of their weight above about the starting slab's middle, and can jump by 1 eV or more as a level crosses that share. They are a thin slab's, which may be surface states, and aren't the bulk's ionisation energy or electron affinity.", "edges": {"r²SCAN+rVV10": {"before": {"whole_slab": [-4.54, -3.73], "upper_half": [-4.54, -3.73]}, "after": {"whole_slab": [-4.59, -3.8], "upper_half": [-4.59, -3.8]}}, "HSE06": {"before": {"whole_slab": [-4.7, -3.52], "upper_half": [-4.7, -3.52]}, "after": {"whole_slab": [-4.76, -3.6], "upper_half": [-4.76, -3.6]}}}, "rise_of_the_vacuum_level_over_the_held_atoms'_potential": {"r²SCAN+rVV10": 0.07, "RPBE": 0.06, "rev-vdW-DF2": 0.06, "HSE06": 0.08}}, "other_structures": {"others_that_r²SCAN+rVV10_relaxed_to_within_0.01_to_0.2_eV_a_cell": 0, "some_with_other_sites_or_bonds (which needn't be the next lowest)": [{"r²SCAN+rVV10_energy_above_this_one_eV_a_cell": 0.75, "added_atoms": "1 O bonded to 2 Ge. Broken bonds of the surface's own: 1."}]}, "structure": {"about": "Relaxed in r²SCAN+rVV10, in Cartesian Å, and without its 45 deepest atoms.", "cell": [[12.0, 0.0, 0.0], [-6.0, 10.392, 0.0], [0.0, 0.0, 30.0]], "added": ["O 6.00 3.30 12.60"], "others": ["H 5.98 4.16 13.03", "H 2.00 10.38 12.38", "H -2.00 10.38 12.38", "H -1.99 3.47 12.38", "H 1.99 3.47 12.38", "H 0.00 6.93 12.38", "H 6.00 10.39 12.37", "H 8.00 6.93 12.37", "H 4.00 6.93 12.37", "Ge 2.00 10.39 10.84", "Ge -2.00 10.39 10.84", "Ge -2.00 3.46 10.84", "Ge 2.00 3.46 10.84", "Ge 0.00 6.92 10.83", "Ge 0.00 0.00 10.83", "Ge -4.00 6.93 10.83", "Ge 4.00 6.93 10.83", "Ge 6.00 3.45 10.80", "Ge 2.00 8.08 10.05", "Ge 10.00 1.15 10.05", "Ge 2.00 1.15 10.05", "Ge -2.00 8.08 10.05", "Ge 0.00 4.62 10.05", "Ge 6.00 1.13 10.05", "Ge 8.01 4.62 10.05", "Ge 6.00 8.08 10.05", "Ge 3.99 4.62 10.05"]}, "run_times": ["r²SCAN+rVV10 relaxation of the starting surface in our DFT code, with other functionals' single points (72 atoms): 608 s on 16 vCPUs (AMD EPYC).", "r²SCAN+rVV10 relaxations of a gas in our DFT code, with other functionals' single points, 7 runs (1 to 3 atoms): 29 to 800 s each on 8 vCPUs (AMD EPYC).", "relaxations with the treatment undone, on the learned potential PET-MAD-S (1.6): 22 s on 16 vCPUs (AMD EPYC 9755).", "r²SCAN+rVV10 relaxations of the surfaces that products leave behind, in our DFT code, with other functionals' single points (70 atoms): 3,005 s on 16 vCPUs (AMD EPYC).", "HSE06 single points in our DFT code, from r²SCAN+rVV10's states (70 atoms): 98 s on one H200.", "a look for atoms to remove, on the learned potential PET-MAD-S (1.6): 20 s on 16 vCPUs (Intel Xeon).", "basin hopping on the learned potentials PET-MAD-XS and PET-MAD-S (1.6), 2 runs (73 atoms): 651 to 732 s each on 16 vCPUs (AMD EPYC, Intel Xeon).", "r²SCAN+rVV10 relaxations of a coverage's candidates in our DFT code, with other functionals' single points (73 atoms): 3,227 s on 16 vCPUs (Intel Xeon).", "r²SCAN+rVV10 relaxations of the surfaces that products leave behind, in our DFT code, with other functionals' single points (72 atoms): 12,229 s on 32 vCPUs (Intel Xeon).", "HSE06 single points in our DFT code, from r²SCAN+rVV10's states (71 atoms): 137 s on one H100."]}